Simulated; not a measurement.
{"formula": "Bi3O4Cl", "space_group": "C2/c", "property": "relaxed structure and ground state", "method": {"name": "optB86b-vdW", "program": "VASP 6.6.1", "in_general": "The crystal is relaxed with density functional theory in VASP, a plane-wave PAW code, using optB86b-vdW, a nonlocal van der Waals functional, with spin. DFT starts from a learned potential's guess (PET-MAD or PET-OMat) where that lies near the starting structure, and from the starting structure too where the guess goes far. A few collinear magnetic orders are tried wherever a moment survives, and the relaxation keeps the starting symmetry unless such an order lowers it. All this is at 0 K, for perfectly ordered crystals, without zero-point energy, spin–orbit coupling or a Hubbard U. VASP gives the energies, forces and stresses, and our own optimiser moves the atoms and the cell, with the stress corrected for the finite cutoff.", "caveats": ["Spin–orbit coupling, which is left out, may narrow this gap. In our tests on 266 insulators with bismuth, pooled over methods from PBE and r²SCAN to hybrids and G₀W₀, it took 0.45 eV off the gap in the median, and up to 1.7."]}, "values": {"volume_Å3_per_atom": 18.65, "density_g_per_cm3": 8.08, "formation_energy_eV_per_atom": -1.373, "band_gap_eV": 2.27, "least_direct_gap_eV": 2.38, "magnetic_order": "none"}, "structure": {"cell": {"a": 19.252, "b": 5.69, "c": 5.697, "beta": 107.01}, "sites": [["Bi", "4e", 0, 0.717, 0.25], ["Bi", "8f", 0.1461, 0.2136, 0.433], ["O", "8f", 0.0691, 0.4451, 0.5049], ["O", "8f", 0.09, 0.034, 0.1015], ["Cl", "4c", 0.25, 0.25, 0]], "relaxed_in": "optB86b-vdW", "starting_structure": "a measured one from the Crystallography Open Database", "before_relaxation": {"space_group": "C2/c", "cell": {"a": 19.281, "b": 5.648, "c": 5.695, "beta": 105.65}, "sites": [["Bi", "4e", 0, 0.7075, 0.25], ["Bi", "8f", 0.1466, 0.2078, 0.4332], ["O", "8f", 0.0651, 0.4337, 0.4794], ["O", "8f", 0.0931, 0.0381, 0.1074], ["Cl", "4c", 0.25, 0.25, 0]]}}, "measured": ["Measured at an unlisted temperature: a = 19.281 Å, b = 5.648 Å, c = 5.695 Å and β = 105.65° (Zeitschrift für Kristallographie - New Crystal Structures 213, 695, 1998; COD 8101670). The relaxed volume is 0.1% smaller. In the measured cell, the relaxed fractional coordinates put every atom within 0.16 Å of its measured place."], "notes_on_the_results": {"notes": ["Relaxed Bi₃O₄Cl: space group C2/c, 16 atoms in the primitive cell, 18.65 Å³ per atom, 8.08 g/cm³", "Neighbours: Bi1 has 8 O at 2.27 to 2.80 Å. Bi2 has 3 O (1 at 2.11, 1 at 2.14 and 1 at 2.16 Å) and 4 Cl (2 at 3.27 and 2 at 3.61 Å) [distorted BiO₃ trigonal pyramid; 1 more O at 3.13 Å]. O1 has 3 Bi (1 at 2.11, 1 at 2.27 and 1 at 2.38 Å). O2 has 4 Bi (2 at 2.14 to 2.16 and 2 at 2.64 to 2.80 Å, the nearest two 121° apart). Cl has 8 Bi (4 at 3.27 and 4 at 3.61 Å). The shortest Bi–Bi distance is 3.75 Å.", "Formation energy: −1.373 eV per atom, from rhombohedral Bi (space group R-3m), O₂ molecules and Cl₂ molecules.", "Magnetism: no moments survive from a start with parallel spins.", "Band gap (optB86b-vdW): 2.27 eV, indirect, from the zone-boundary point k = (0.5, 0.5, 0) to the zone-boundary point k = (1, 0, 0). The least direct gap is 2.38 eV, at the zone-boundary point k = (1, 0, 0). Spin–orbit coupling, which is left out, may narrow this gap. In our tests on 266 insulators with bismuth, pooled over methods from PBE and r²SCAN to hybrids and G₀W₀, it took 0.45 eV off the gap in the median, and up to 1.7. Here k is in the reciprocal axes of the conventional cell."]}, "run_times": {"this_calculation": ["VASP, optB86b-vdW single point (16 atoms, 20 k-points, spin-polarised, light settings): 4.0 min on 32 vCPUs (AMD EPYC).", "The learned potential PET-OMat, finite-difference Hessian to precondition DFT's relaxation, 2 runs (16 atoms): 10 to 11 s each on 4 vCPUs.", "VASP, optB86b-vdW relaxation, 2 runs (16 atoms): 12 min (64 k-points, 3 steps) and 22 min (20 k-points, 7 steps) on 32 vCPUs (AMD EPYC).", "VASP, optB86b-vdW single point with band energies (16 atoms, 32 k-points, bands at 112 k-points): 3.3 min on 32 vCPUs (AMD EPYC).", "Together these used 22 vCPU-hours."]}}